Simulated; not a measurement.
{"formula": "KCuCrCl6", "space_group": "C2", "property": "Bader charges", "method": {"name": "r²SCAN+U+rVV10 (U = 3 eV on Cu and 1 eV on Cr), with Bader's analysis of the density", "program": "our DFT code", "known_error": "In our tests on over 100 crystals, our DFT code's and VASP's mean charges of an element differed by 0.01 e in the median, and by about 0.3 e at most, in perchlorates, where our DFT code's match a calculation with all the electrons."}, "notes": ["Sites are numbered by element in the order of the structure's list, and are given only where an element's atoms differ by 0.05 e or more.", "A Bader charge is not an oxidation state: in a salt it's usually smaller, and in an alloy it also counts how the atoms share the space.", "Our own script averages the atoms' charges, and gives any maximum of the density on a bond between two like atoms of a non-metal or metalloid to those atoms.", "The remaining notes are on the crystal's structure and ground state.", "In our tests on five chlorides and bromides, the gap in r²SCAN with a U was up to 1.5 eV too narrow.", "r²SCAN+U+rVV10 can choose the wrong magnetic order, or give one to a crystal that really has none.", "With a U, an order of the d orbitals can distort a crystal far more than it really does."], "caution": "The crystal's structure or ground state is in some doubt; see the notes after the results.", "values": {"mean_charges_e": {"K": 0.88, "Cu": 1.05, "Cr": 1.67, "Cl": -0.6}, "charges_of_unlike_sites_e": {"Cl1": -0.58, "Cl2": -0.64, "Cl3": -0.58}, "mean_basin_volumes_Å3": {"K": 21.5, "Cu": 10.5, "Cr": 9.1, "Cl": 29.8}}, "structure": {"cell": {"a": 6.387, "b": 10.41, "c": 6.828, "beta": 92.82}, "sites": [["K", "2a", 0, 0, 0], ["Cu", "2b", 0, 0.3178, 0.5], ["Cr", "2b", 0, 0.6542, 0.5], ["Cl", "4c", 0.1263, 0.4817, 0.7016], ["Cl", "4c", 0.1626, 0.7979, 0.7169], ["Cl", "4c", 0.1903, 0.1633, 0.6781]], "relaxed_in": "r²SCAN+U+rVV10 (U = 3 eV on Cu and 1 eV on Cr)", "starting_structure": "a calculated one from the Alexandria database"}, "ground_state": {"method": "r²SCAN+U+rVV10", "program": "our DFT code", "energy_above_hull_meV_per_atom": 35, "magnetic_order": "antiferromagnetic", "kind_of_order_is_decided_in_this_method": false}, "notes_on_the_results": {"notes": ["The basins leave out 3% of the cell, where the density is under 0.001 electrons per bohr³.", "The remaining notes are on the crystal's structure and ground state.", "The crystal's relaxation began in space group P312 with 9 atoms in the primitive cell, and didn't keep that symmetry.", "The magnetic order is undecided, since the lowest states are too close to rank with confidence."]}, "run_times": {"this_property": ["Our DFT code, r²SCAN+U+rVV10 single point with Bader charges (18 atoms, 96 k-points, spin-polarised): 98 s on 16 vCPUs (Intel Xeon)."]}}